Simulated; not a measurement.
{"formula": "V4O9", "space_group": "Cmmm", "property": "effective masses", "method": {"name": "r²SCAN+U without spin–orbit coupling or phonons, as the bare bands' conductivity masses, averaged over each edge's carriers at 300 K", "program": "The DFT code and BoltzTraP2 26.3.1", "known_error": "We have no test on magnets, whose masses depend strongly on the functional and the U."}, "notes": ["A carrier's mass is the harmonic mean over directions.", "The distance to the next band is the least at one k-point, among the states within 0.1 eV of the edge.", "A density-of-states mass is that of one band with both spins which would hold as many carriers.", "The moments are held in their order, which a real crystal may have lost at 300 K. Another order, even of nearly the same energy, can halve or double a heavy mass.", "Values are capped at 50 mₑ. A heavier mass is only rough, and the interpolation's noise can make it far too light.", "These masses can depend strongly on the U, and with the same U two codes differed by a quarter in one of our tests. Real carriers in such a crystal may hop as small polarons, which are left out.", "Coordinates of k are in the reciprocal axes of the conventional cell.", "The remaining notes are on the crystal's structure and ground state.", "r²SCAN+U can choose the wrong magnetic order, or give one to a crystal that really has none.", "A U can give moments to a compound with one d electron that really has none, as it does the metal SrVO₃, and VO₂, whose ions really pair."], "caution": "Some of these results are doubtful; see the notes after them.", "structure": {"cell": {"a": 8.626, "b": 10.373, "c": 7.29}, "sites": [["V", "8n", 0, 0.204, 0.2284], ["V", "8o", 0.3174, 0, 0.2557], ["O", "4g", 0.3007, 0, 0], ["O", "4h", 0.3465, 0, 0.5], ["O", "4i", 0, 0.1622, 0], ["O", "8n", 0, 0.3733, 0.2431], ["O", "16r", 0.1633, 0.1341, 0.2994]], "relaxed_in": "r²SCAN+U (U = 1 eV on V)", "starting_structure": "a calculated one from the Open Quantum Materials Database"}, "values": {"electron_mass_mₑ": 1.2, "electron_masses_by_direction_mₑ": {"along c": 0.4, "along a": 15, "along b": "over 50"}, "electron_density_of_states_mass_mₑ": 4.1, "effective_density_of_conduction_states_at_300_K_per_cm3": 2.1e+20, "conduction_bottom_at": "zone-boundary point k = (0.5, 0.5, 0)", "distance_to_the_next_conduction_band_of_its_spin_eV": 0.04, "distance_to_the_conduction_bottom_of_the_other_spin_eV": 0.62, "hole_mass_mₑ": 2.0, "hole_masses_by_direction_mₑ": {"along a": 0.96, "along b": 2.2, "along c": 26}, "hole_density_of_states_mass_mₑ": 1.7, "effective_density_of_valence_states_at_300_K_per_cm3": 5.6e+19, "valence_top_at": "Γ", "distance_to_the_next_valence_band_of_its_spin_eV": 0.08, "distance_to_the_valence_top_of_the_other_spin_eV": 1.18}, "ground_state": {"method": "r²SCAN+U", "program": "dft", "energy_above_hull_meV_per_atom": 77, "magnetic_order": "ferromagnetic", "kind_of_order_is_decided_in_this_method": false}, "notes_on_the_results": {"notes": ["The conduction band comes within 0.02 eV of its bottom at Γ too.", "Electrons, whose edge lies at the zone-boundary point k = (0.5, 0.5, 0): 0.40 mₑ along c, 15.2 along a and 66 along b, with a harmonic mean of 1.16. Their band comes within 0.02 eV of that edge at Γ, where the gap counts as direct. Their density-of-states mass, that of one band with both spins which would hold as many carriers as all their valleys do, is 4.13 mₑ. At the edge's own wavevector, the next band of its spin lies 0.09 eV higher. Among the states within 0.1 eV of the edge, that vertical distance falls to about 0.04 eV. The other spin's edge lies about 0.62 eV higher.", "The gap of these bands, 0.60 eV, is well under HSE06's, 1.87, but HSE06 can overstate the gaps of such compounds, so either may be the nearer.", "The real crystal may be a metal, without these band edges.", "The remaining notes are on the crystal's structure and ground state.", "Another structure of this formula, a measured one (COD 1528207) in space group Pnma, lies 67 meV per atom below the crystal.", "The magnetic order is undecided, since the lowest states are too close to rank with confidence.", "The gap depends on the order: in r²SCAN+U and on the same k-points, another state, with opposed spins and no net moment, has a gap that is 0.24 eV wider."]}, "run_times": {"this_property": ["r²SCAN+U single point with band energies, 5 runs (26 atoms, 160 k-points, spin-polarised): from 23 s (bands at 36 k-points) to 47 s (bands at 248 k-points) on 16 vCPUs (AMD EPYC), summing to 3.4 min.", "BoltzTraP2, band interpolation and Boltzmann transport (26 atoms, 8 bands, 433 irreducible k-points): 4 s on 4 vCPUs (Intel Xeon).", "Together these used 55 vCPU-minutes."]}}